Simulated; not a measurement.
{"formula": "RbK5Cl6", "space_group": "C2/m", "property": "refractive index and optical absorption", "method": {"name": "r²SCAN+rVV10 by independent particles, moved to HSE06's gap, without excitons, local fields, phonons or spin–orbit coupling", "program": "dft", "known_error": "In our tests on 54 crystals with direct gaps over 1.2 eV, it missed the refractive index measured below the gap by 3% on average, while Abbe numbers were about a quarter too high, and absorption near the edge was often only half the measured."}, "notes": ["The onsets rest on HSE06's gap, which is too narrow in such halides, and leave out excitons, which lower a real edge and so take back part of that error. In our tests on five, that gap lay from 1.5 eV under the measured edge of absorption to 0.3 above it.", "The remaining notes are on the crystal's structure and ground state.", "The gap of a halide in r²SCAN+rVV10 is typically 25 to 35% too narrow, by our tests."], "values": {"refractive_index_at_long_wavelengths": 1.54, "electronic_permittivity": 2.38, "refractive_index_at_589_nm": 1.56, "birefringence_at_long_wavelengths": 0.0, "birefringence_at_589_nm": 0.0, "abbe_number": 51, "onset_of_direct_absorption_at_1_per_μm_eV": 6.55, "onset_above_band_gap_eV": 0.01, "onset_of_direct_absorption_at_10_per_μm_eV": 7.28, "direct_absorption_at_589_nm_per_μm": 0, "efficiency_of_an_ideal_solar_cell_0.5_μm_thick_by_direct_absorption_percent": 0.0}, "structure": {"cell": {"a": 7.703, "b": 13.339, "c": 7.701, "beta": 109.5}, "sites": [["Rb", "2a", 0, 0, 0], ["K", "2d", 0, 0.5, 0.5], ["K", "4g", 0, 0.3331, 0], ["K", "4h", 0, 0.1653, 0.5], ["Cl", "4i", 0.2566, 0, 0.7452], ["Cl", "8j", 0.2444, 0.3293, 0.7456]], "relaxed_in": "r²SCAN+rVV10", "starting_structure": "a calculated one from the Alexandria database"}, "ground_state": {"method": "r²SCAN+rVV10", "program": "dft", "energy_above_hull_meV_per_atom": 4, "magnetic_order": "none"}, "notes_on_the_results": {"notes": ["Every transition is moved up by 0.79 eV, which makes the least direct gap 6.54 eV, as in HSE06. That is also its band gap.", "The transition across r²SCAN+rVV10's least direct gap, at Γ, is allowed: its Kane energy 2|p|²/m is 6.75 eV, as a mean over polarisations. That is summed over the 3 transitions within about 0.03 eV of the lowest.", "Up to 14 eV, the mean ε₂, smoothed by 0.1 eV, has peaks of 4.0 at 9.3 eV and 4.6 at 11.8 eV."]}, "run_times": {"this_property": ["HSE06 single point with band energies (12 atoms, 20 k-points, bands at 3 k-points): 27 s on 16 vCPUs (Intel Xeon).", "r²SCAN+rVV10 single point with independent-particle optics (12 atoms, 60 k-points, 119 bands, k·p interpolation between the k-points): 69 s on 4 vCPUs (Intel Xeon).", "r²SCAN+rVV10 single point with independent-particle optics (12 atoms, 60 k-points, 1 k-point for the optics, 41 empty bands): 36 s on 4 vCPUs (Intel Xeon).", "Together these used 14 vCPU-minutes."]}}